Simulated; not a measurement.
{"material": "amorphous SiO₂/largely crystalline HfO₂ with an oxide layer of Al", "family": "dipole layers between amorphous silica and largely crystalline hafnia", "design": {"dopant": "Al", "codopant": null, "share": 50}, "added_cations_1e14_per_cm2": {"Al": 7.26}, "method": "Learned potentials made this structure. NEP89 quenched the two films, and PET-MAD relaxed them, and then, with every mass set to 25 u, melted the middle of the stack at 5000 K, held it at 3200 K for 4.5 ps, cooled it to 1400 K in 9 ps and then to 100 K, and relaxed it. r²SCAN at 500 eV (PAW, Γ point, dipole correction) then relaxed it for up to 12 steps, towards 0.12 eV/Å. Atoms tagged 0 stayed where the potentials put them, and those tagged 2 moved as one body. The undoped stacks' and crystalline oxides' values were calculated beforehand in the DFT code, with the same PAW files. A threshold shift is the vacuum step of a blank, which is the same stack with a layer of HfO₂, less this stack's.", "check_against_measurements": "This method missed its check: for six elements, differences between mean shifts were 0.32 V off, where 0.25 was allowed and predicting no change gives 0.44. That supports a large change's direction, and not its size. The other quantities are unchecked. Measured with Al alone, in other stacks: +40 mV for each 10¹⁴/cm² (Suarez-Segovia et al., IEEE Electron Device Letters), and +0.12 V for 0.56 nm of its oxide (Zheng et al., IEEE Transactions on Electron Devices, 2022).", "limits": "There is no silicon channel, gate metal or fixed charge, and the layer was put at the interface by hand. The potentials have no explicit long-range electrostatics. PET-MAD's energies favour large dipoles more than r²SCAN's do, so it probably exaggerates differences between layers. The slab's free faces can set its gap. The melt's height is fixed by an assumed volume for each oxide, which the added thickness mostly repeats.", "note": "This is one small glass. Its step scatters from glass to glass by 0.6 to 1.2 V, depending on the layer, so only the mean of many is a prediction. A state's shares are as the DFT code divides it among the atoms, and another division would give other shares.", "zero_of_the_shifts": "The blank only adds HfO₂ to HfO₂, which should shift nothing, yet its vacuum step lies 0.26 ± 0.05 V from that of the stack with no layer, for an unknown cause. So the zero of these shifts is unsure by about that much, and those from the blank were mostly more negative than the measured ones.", "threshold_shift_of_all_cells_V": {"mean": 0.183, "standard_error": 0.08, "cells": 128, "mean_from_the_stack_with_no_layer": 0.448}, "r2SCAN": {"vacuum_step_hafnia_less_silica_eV": -0.32, "slab_gap_eV": 4.065, "highest_filled_state_shares": {"Si": 0.0, "O": 0.96, "Hf": 0.04, "Al": 0.0}, "lowest_empty_state_shares": {"Si": 0.08, "O": 0.51, "Hf": 0.38, "Al": 0.02}, "threshold_shift_V": -0.641, "largest_force_left_eV_per_angstrom": 0.054, "dopants": {"Al": {"effective_coordination_number": 4.08, "oxygen_bond_angstrom": 1.782, "share_of_its_oxygens_on_Si": 0.44, "share_of_its_oxygens_on_Hf": 0.59}}, "Si_O_Si_bridges": 41, "oxygens_on_one_Si": 14, "O_O_bonds": 0}, "structure_from_the_learned_potentials": {"cell_angstrom": [10.5, 10.5, 28.0], "elements": "Si O Si O O Si Si O Si O O O O Si O Si O O O O Si O Si O O Si Si Si O O O O Si O O Si O O O Si O O O Si O Si O O O O O O O Si Si O O O O O O O Si Si Si O Si O O Si O O Hf Hf Hf Hf Hf O O O Hf Hf O Hf Hf O O O O O O Hf O O O O O O Hf Hf O Hf O O O O O O Hf O O O Hf O Hf O Hf Hf O O O O O Hf O Hf O O O O O Hf Hf O Hf Hf O O O O O O O O O Al O O O O Al Al O O O Al Al O O Al Al O O Al", "tags": "11110010100100000000010111100001010100101010001010110011000111111111001122212222211122112112121211111212111212122212112122121212122112212111212211111111111111111111", "positions_angstrom": [[7.856, 5.16, 8.546], [6.078, 2.941, 11.433], [9.369, 4.477, 13.783], [1.541, 10.005, 12.817], [0.617, 8.298, 5.522], [5.634, 7.336, 8.203], [4.062, 4.198, 14.01], [6.863, 6.361, 8.652], [0.192, 9.034, 12.985], [8.092, 10.269, 7.598], [0.619, 5.64, 5.658], [4.875, 7.967, 9.482], [3.835, 1.949, 5.032], [0.667, 4.243, 6.488], [4.625, 6.351, 7.377], [8.202, 0.136, 6.004], [4.425, 3.103, 7.273], [7.179, 9.641, 5.192], [0.771, 4.534, 8.086], [8.822, 2.155, 8.232], [4.677, 1.736, 8.112], [7.716, 4.468, 10.016], [8.435, 2.931, 6.866], [2.494, 9.082, 9.539], [6.7, 5.28, 12.399], [3.534, 5.037, 10.919], [2.632, 2.211, 10.148], [1.352, 7.004, 6.118], [7.817, 1.752, 5.881], [5.42, 7.312, 5.03], [9.778, 3.491, 6.166], [0.056, 9.833, 10.087], [3.579, 0.453, 5.675], [6.682, 0.584, 12.477], [2.006, 3.444, 6.055], [3.496, 8.04, 10.351], [9.753, 10.49, 5.524], [1.272, 7.04, 7.751], [3.579, 4.754, 12.54], [5.799, 8.831, 5.597], [3.779, 8.644, 11.8], [2.869, 7.014, 5.569], [2.597, 3.832, 10.224], [7.788, 0.97, 8.647], [6.238, 1.427, 8.436], [0.658, 9.84, 6.02], [9.215, 5.9, 8.056], [2.009, 0.063, 5.465], [0.016, 6.27, 10.167], [0.725, 9.852, 7.629], [8.214, 0.554, 10.163], [9.394, 9.995, 12.432], [3.978, 0.544, 7.253], [3.627, 3.347, 5.878], [9.947, 6.538, 11.687], [1.7, 1.227, 9.252], [5.976, 8.555, 7.19], [4.214, 4.76, 5.279], [7.401, 4.099, 7.389], [8.521, 5.69, 14.529], [0.522, 7.684, 12.169], [4.156, 1.784, 9.67], [6.44, 4.474, 11.066], [0.247, 6.003, 8.596], [9.605, 0.298, 10.962], [5.046, 4.983, 10.336], [1.317, 10.102, 9.105], [10.05, 5.062, 12.429], [4.566, 9.791, 5.114], [4.319, 6.324, 5.774], [10.43, 1.572, 11.494], [2.929, 6.49, 10.504], [6.862, 4.432, 21.438], [9.449, 2.679, 22.536], [4.199, 9.681, 22.529], [8.02, 1.15, 13.782], [9.452, 9.678, 22.534], [8.302, 0.932, 22.962], [5.453, 6.18, 20.953], [2.731, 6.181, 21.149], [1.615, 4.432, 21.44], [2.586, 4.816, 17.288], [0.921, 9.387, 16.93], [2.601, 1.582, 17.812], [9.448, 6.177, 22.536], [5.493, 4.434, 22.913], [6.513, 8.093, 19.325], [1.468, 3.068, 16.889], [0.243, 7.934, 22.902], [1.358, 7.925, 19.22], [8.877, 0.223, 15.312], [1.616, 7.932, 21.433], [4.249, 0.189, 13.572], [8.301, 4.432, 22.964], [6.51, 9.532, 17.168], [0.242, 4.427, 22.91], [6.714, 0.93, 19.073], [1.312, 0.709, 19.122], [2.538, 8.088, 16.612], [5.011, 1.46, 12.034], [4.138, 0.963, 19.0], [6.864, 7.927, 21.434], [4.541, 2.616, 13.77], [2.728, 2.684, 21.152], [3.679, 3.379, 18.178], [1.614, 4.914, 19.057], [1.082, 6.392, 16.812], [0.204, 2.674, 20.954], [5.399, 2.583, 18.91], [7.983, 6.178, 21.142], [3.838, 6.359, 16.68], [5.45, 2.69, 20.953], [6.866, 0.932, 21.434], [2.728, 9.682, 21.141], [7.625, 0.979, 16.992], [5.492, 0.933, 22.901], [5.289, 9.687, 18.808], [0.124, 9.563, 18.854], [8.302, 7.924, 22.962], [9.308, 5.393, 17.542], [7.978, 2.683, 21.148], [3.052, 7.935, 22.96], [9.028, 10.03, 17.679], [4.199, 2.683, 22.539], [9.27, 7.834, 19.002], [1.613, 0.931, 21.435], [6.724, 6.175, 16.985], [3.052, 0.93, 22.96], [1.027, 2.039, 14.078], [0.201, 9.683, 20.949], [5.493, 7.932, 22.905], [7.669, 7.93, 17.692], [7.577, 4.248, 17.452], [3.052, 4.435, 22.97], [4.201, 6.182, 22.538], [0.147, 6.312, 18.868], [5.451, 9.677, 20.946], [6.19, 2.744, 17.101], [8.698, 2.618, 17.084], [6.816, 4.156, 19.24], [0.208, 6.177, 20.956], [3.579, 1.065, 16.215], [0.242, 0.927, 22.908], [7.975, 9.679, 21.152], [0.033, 8.713, 14.501], [9.854, 9.359, 15.976], [8.525, 7.16, 12.122], [0.016, 4.555, 14.998], [6.518, 1.147, 15.15], [2.762, 1.669, 11.683], [5.462, 6.374, 15.694], [4.727, 1.202, 14.947], [2.767, 4.221, 15.036], [8.639, 3.047, 13.682], [3.026, 8.435, 14.795], [1.257, 3.286, 15.164], [7.34, 6.581, 13.363], [3.745, 8.96, 17.857], [6.255, 7.354, 14.476], [1.28, 1.288, 12.602], [3.232, 9.292, 13.31], [5.226, 4.878, 14.833], [9.142, 7.718, 16.262], [9.855, 6.099, 15.944]]}, "structure_after_r2SCAN": {"cell_angstrom": [10.5, 10.5, 28.0], "elements": "Si O Si O O Si Si O Si O O O O Si O Si O O O O Si O Si O O Si Si Si O O O O Si O O Si O O O Si O O O Si O Si O O O O O O O Si Si O O O O O O O Si Si Si O Si O O Si O O Hf Hf Hf Hf Hf O O O Hf Hf O Hf Hf O O O O O O Hf O O O O O O Hf Hf O Hf O O O O O O Hf O O O Hf O Hf O Hf Hf O O O O O Hf O Hf O O O O O Hf Hf O Hf Hf O O O O O O O O O Al O O O O Al Al O O O Al Al O O Al Al O O Al", "tags": "11110010100100000000010111100001010100101010001010110011000111111111001122212222211122112112121211111212111212122212112122121212122112212111212211111111111111111111", "positions_angstrom": [[7.861, 5.165, 8.535], [6.065, 2.921, 11.356], [9.334, 4.455, 13.715], [1.532, 9.996, 12.734], [0.617, 8.298, 5.522], [5.634, 7.336, 8.203], [4.035, 4.184, 13.921], [6.863, 6.361, 8.652], [0.193, 9.017, 12.919], [8.092, 10.269, 7.598], [0.619, 5.64, 5.658], [4.889, 7.976, 9.476], [3.835, 1.949, 5.032], [0.667, 4.243, 6.488], [4.625, 6.351, 7.377], [8.202, 0.136, 6.004], [4.425, 3.103, 7.273], [7.179, 9.641, 5.192], [0.771, 4.534, 8.086], [8.822, 2.155, 8.232], [4.677, 1.736, 8.112], [7.726, 4.457, 9.99], [8.435, 2.931, 6.866], [2.51, 9.086, 9.494], [6.677, 5.281, 12.329], [3.536, 5.032, 10.838], [2.605, 2.215, 10.121], [1.352, 7.004, 6.118], [7.817, 1.752, 5.881], [5.42, 7.312, 5.03], [9.778, 3.491, 6.166], [0.06, 9.814, 10.064], [3.579, 0.453, 5.675], [6.643, 0.545, 12.378], [2.006, 3.444, 6.055], [3.49, 8.033, 10.312], [9.753, 10.49, 5.524], [1.272, 7.04, 7.751], [3.567, 4.756, 12.451], [5.799, 8.831, 5.597], [3.764, 8.637, 11.755], [2.869, 7.014, 5.569], [2.6, 3.832, 10.142], [7.788, 0.97, 8.647], [6.238, 1.427, 8.436], [0.658, 9.84, 6.02], [9.214, 5.902, 8.024], [2.009, 0.063, 5.465], [0.01, 6.257, 10.139], [0.725, 9.852, 7.629], [8.209, 0.532, 10.145], [9.389, 9.964, 12.374], [3.978, 0.544, 7.253], [3.627, 3.347, 5.878], [9.942, 6.524, 11.654], [1.689, 1.226, 9.218], [5.976, 8.555, 7.19], [4.214, 4.76, 5.279], [7.401, 4.099, 7.389], [8.477, 5.667, 14.45], [0.53, 7.663, 12.116], [4.134, 1.757, 9.66], [6.426, 4.455, 11.012], [0.243, 6.003, 8.579], [9.603, 0.28, 10.928], [5.045, 4.965, 10.254], [1.322, 10.101, 9.095], [10.048, 5.046, 12.378], [4.566, 9.791, 5.114], [4.319, 6.324, 5.774], [10.411, 1.565, 11.446], [2.928, 6.485, 10.429], [6.85, 4.452, 21.297], [9.437, 2.698, 22.396], [4.187, 9.701, 22.388], [7.975, 1.13, 13.683], [9.439, 9.698, 22.393], [8.29, 0.952, 22.821], [5.44, 6.199, 20.812], [2.719, 6.2, 21.008], [1.603, 4.452, 21.299], [2.555, 4.819, 17.198], [0.888, 9.414, 16.817], [2.576, 1.596, 17.71], [9.436, 6.197, 22.395], [5.481, 4.454, 22.772], [6.485, 8.116, 19.186], [1.435, 3.088, 16.813], [0.23, 7.953, 22.762], [1.33, 7.936, 19.065], [8.851, 0.214, 15.191], [1.603, 7.952, 21.292], [4.219, 0.197, 13.491], [8.289, 4.452, 22.823], [6.46, 9.558, 17.028], [0.23, 4.447, 22.769], [6.698, 0.954, 18.931], [1.295, 0.715, 19.002], [2.491, 8.088, 16.53], [4.986, 1.438, 11.946], [4.124, 0.988, 18.87], [6.852, 7.946, 21.293], [4.532, 2.618, 13.667], [2.716, 2.703, 21.012], [3.663, 3.4, 18.065], [1.59, 4.936, 18.947], [1.033, 6.402, 16.696], [0.192, 2.694, 20.813], [5.383, 2.608, 18.781], [7.971, 6.197, 21.002], [3.794, 6.368, 16.568], [5.437, 2.709, 20.812], [6.853, 0.951, 21.294], [2.716, 9.702, 21.0], [7.602, 1.004, 16.886], [5.479, 0.953, 22.76], [5.26, 9.71, 18.68], [0.093, 9.573, 18.733], [8.29, 7.944, 22.821], [9.259, 5.402, 17.434], [7.966, 2.703, 21.007], [3.04, 7.955, 22.819], [8.989, 10.041, 17.557], [4.187, 2.703, 22.398], [9.245, 7.855, 18.867], [1.601, 0.951, 21.294], [6.674, 6.205, 16.852], [3.04, 0.95, 22.819], [0.972, 1.985, 14.055], [0.189, 9.702, 20.808], [5.48, 7.952, 22.764], [7.623, 7.962, 17.56], [7.524, 4.271, 17.294], [3.039, 4.454, 22.829], [4.188, 6.202, 22.398], [0.102, 6.325, 18.75], [5.439, 9.697, 20.805], [6.151, 2.764, 16.958], [8.671, 2.64, 16.964], [6.806, 4.177, 19.092], [0.196, 6.196, 20.815], [3.535, 1.098, 16.097], [0.23, 0.946, 22.767], [7.963, 9.698, 21.011], [0.04, 8.699, 14.43], [9.823, 9.365, 15.876], [8.52, 7.148, 12.072], [-0.021, 4.536, 14.921], [6.49, 1.164, 15.036], [2.713, 1.698, 11.654], [5.399, 6.396, 15.579], [4.702, 1.216, 14.855], [2.728, 4.192, 14.918], [8.602, 3.034, 13.58], [2.996, 8.435, 14.72], [1.219, 3.27, 15.092], [7.311, 6.582, 13.293], [3.707, 8.981, 17.747], [6.197, 7.366, 14.36], [1.248, 1.275, 12.569], [3.216, 9.292, 13.254], [5.19, 4.882, 14.742], [9.099, 7.724, 16.135], [9.824, 6.104, 15.85]]}, "run_times": ["melt and quench of 2 cells with the learned potential PET-MAD, 64 runs (164 atoms): 2,243 to 5,578 s each on 4 vCPUs (AMD EPYC, Intel Xeon).", "r²SCAN relaxation, 128 runs (164 atoms): 92 to 671 s each on 16 vCPUs (AMD EPYC, Intel Xeon).", "HSE06 single point, 4 runs (164 atoms): 344 to 856 s each on 16 vCPUs (AMD EPYC, Intel Xeon)."]}